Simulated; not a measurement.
{"formula": "WMnPd6", "space_group": "P4/mmm", "property": "Bader charges", "method": {"name": "r²SCAN, with Bader's analysis of the density", "program": "our DFT code", "known_error": "In our tests on over 100 crystals, our DFT code's and VASP's mean charges of an element differed by 0.01 e in the median, and by about 0.3 e at most, in perchlorates, where our DFT code's match a calculation with all the electrons."}, "notes": ["Sites are numbered by element in the order of the structure's list, and are given only where an element's atoms differ by 0.05 e or more.", "A Bader charge is not an oxidation state: in a salt it's usually smaller, and in an alloy it also counts how the atoms share the space.", "Our own script averages the atoms' charges, and gives any maximum of the density on a bond between two like atoms of a non-metal or metalloid to those atoms.", "Electrons between the atoms, as in an electride, count as an atom's unless the density has a maximum there.", "The values leave out spin–orbit coupling.", "The remaining notes are on the crystal's structure and ground state.", "r²SCAN can give a metal moments that are too large, or that the real one lacks, and can choose the wrong order."], "structure": {"cell": {"a": 3.9, "c": 7.83}, "sites": [["W", "1a", 0, 0, 0], ["Mn", "1b", 0, 0, 0.5], ["Pd", "1c", 0.5, 0.5, 0], ["Pd", "1d", 0.5, 0.5, 0.5], ["Pd", "4i", 0, 0.5, 0.2418]], "relaxed_in": "r²SCAN", "starting_structure": "a calculated one from the Alexandria database"}, "values": {"mean_charges_e": {"W": 1.16, "Mn": 0.93, "Pd": -0.35}, "charges_of_unlike_sites_e": {"Pd1": -0.31, "Pd2": -0.39, "Pd3": -0.35}, "mean_basin_volumes_Å3": {"W": 13.8, "Mn": 11.3, "Pd": 15.7}}, "ground_state": {"method": "r²SCAN", "program": "our DFT code", "energy_above_hull_meV_per_atom": 16, "magnetic_order": "ferromagnetic"}, "run_times": {"this_property": ["Our DFT code, r²SCAN single point with Bader charges (8 atoms, 800 k-points, spin-polarised): 78 s on 4 vCPUs (AMD EPYC)."]}}